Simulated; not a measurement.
{"formula": "Si", "space_group": "Fd-3m", "property": "relaxed structure and formation energy", "method": {"name": "r²SCAN", "program": "dft", "known_error": "On elements in our tests, it missed measured volumes by 1.5% on average."}, "notes": ["A learned potential took the relaxation's first steps, and DFT finished it. No distortion of lower symmetry was looked for, except any that an order of spins or orbitals brings, so the crystal may be unstable against one.", "The hull is built from a list of measured and predicted phases of these elements, in the same method. Most of those were relaxed by a learned potential and then loosely by DFT, which in a few left the potential's cell as it was.", "The formation energy is relative to diamond Si."], "values": {"formation_energy_eV_per_atom": 0.0, "energy_above_hull_meV_per_atom": 0, "cohesive_energy_eV_per_atom": 4.67, "band_gap_eV": 0.77, "gap_is_direct": false, "least_direct_gap_eV": 2.74, "density_g_per_cm3": 2.31, "volume_Å3_per_atom": 20.17, "magnetic_order": "none", "dimensions_of_bonding": 3, "is_polar": false, "nearest_neighbours_Å": {"Si–Si": 2.36}, "neighbours": {"Si": "4 Si at 2.36 Å [tetrahedron]"}}, "measured": ["Measured at an unlisted temperature: a = 5.431 Å (Nyman et al., Journal of the American Chemical Society, 2009; COD 4104917). The relaxed volume is 0.7% larger.", "The measured cohesive energy is 4.68 eV per atom, with the zero-point energy taken out (quoted by Jana and Śmiga, arXiv:2611.38481, 2026).", "The measured band gap is 1.17 eV, an indirect gap, extrapolated to 0 K, taken here to be of the form with space group Fd-3m (quoted by Ghosh et al., Scientific Reports, 2016).", "The measured least direct gap is 3.29 eV, at 300 K, by electroreflectance, on a single crystal (Kondo, thesis, 1977).", "The measured binding energy of the exciton is 0.0147 eV (quoted by Miedema et al., Journal of Electron Spectroscopy and Related Phenomena, 2014).", "The measured zero-point shift of the gap is −64 meV, from extrapolating the gap's measured dependence on temperature (quoted by Poncé et al., arXiv:1504.05992, 2015).", "The measured electron mass is 0.26 mₑ, a conductivity mass (quoted by Marsusi et al., arXiv:2209.13522, 2022).", "The measured electron mass is 0.191 mₑ, the transverse mass (quoted by Harada et al., Scientific Reports, 2025).", "The measured hole mass is 0.49 mₑ, for heavy holes (quoted by the Ioffe Institute's archive of semiconductors).", "The measured positron lifetime in the perfect crystal is 218 ps (quoted by Zhang et al., arXiv:1505.00340, 2015).", "The measured positron lifetime in a vacancy of Si is 273 ps, on an electron-irradiated sample (quoted by Makkonen et al., arXiv:cond-mat/0509025, 2005).", "The measured bulk modulus is 97.8 GPa, at 298 K (quoted by Lin et al., arXiv:2412.18482, 2024).", "The measured isotropic shear modulus is 66.5 GPa (quoted by Toher et al., arXiv:1611.05714, 2016).", "The measured isotropic Young's modulus is about 160 GPa (quoted by Kang et al., arXiv:1911.11281, 2019).", "The measured isotropic Poisson's ratio is 0.223 (quoted by Toher et al., arXiv:1611.05714, 2016).", "The measured hardness is 12 GPa, under a load of 0.5 N, at room temperature, by Vickers indentation, on the (111) face of a single crystal (Yonenaga, Chemistry for Sustainable Development, 2001).", "The measured Debye temperature is 645 K, in the low-temperature limit (quoted by Chen and Sundman, Acta Materialia, 2001).", "The measured pressure of the first change of structure is 13.1 GPa, to the β-tin and Imma phases together, at room temperature, by x-ray diffraction in helium, on a small grain (Anzellini et al., Scientific Reports, 2019).", "The measured melting point is 1687 K (quoted by Lipp et al., arXiv:1411.4333, 2014).", "The measured heat capacity is 20 J/(K·mol of atoms), at 298 K (assessed by Robie and Hemingway, U.S. Geological Survey Bulletin 2131, 1995).", "The measured standard entropy is 18.81 J/(K·mol of atoms), at 298 K (assessed by Robie and Hemingway, U.S. Geological Survey Bulletin 2131, 1995).", "The measured linear thermal expansion is 2.62 × 10⁻⁶/K, at 300 K (quoted by Adachi, Properties of Semiconductor Alloys, 2009).", "The measured Grüneisen parameter is 0.466, at room temperature, from expansion, elasticity and heat capacity (assessed by Childs, Aerospace Report TR-2002(8565)-7, 2002).", "The measured thermal conductivity of the lattice is about 144 W/(m K), at room temperature (quoted by Ci et al., Physical Review Letters, 2022).", "The measured highest Raman-active phonon that isn't an LO mode is 521 cm⁻¹, at room temperature, by Raman spectroscopy (Shiell et al., Physical Review Letters, 2021).", "The measured static permittivity is 11.68 (quoted by Defrance et al., arXiv:2403.03534, 2024).", "The measured refractive index is 3.422, for light of 5.5 μm, at 295 K, by refraction through a prism, on optical-grade silicon (Frey et al., arXiv:physics/0606168, 2006).", "The measured ionisation energy is 5.27 eV, on the (001) face, for the 2×1 reconstructed surface, by photoelectron spectroscopy, on a single crystal (Cheng et al., Nanomaterials, 2022).", "The measured ionisation energy is 5.15 eV, for a (111) surface cleaved in vacuum, from the photoelectric threshold, on a single crystal (Allen and Gobeli, Physical Review, 1962).", "The measured isotropic chemical shift of its Si atoms is −82.5 ppm, relative to tetramethylsilane, by NMR, on a single crystal (Christensen and Price, arXiv:1610.03511, 2016).", "The measured heat of fusion is 50.21 kJ per mole of atoms (quoted by Wikipedia).", "The measured elastic constants are C₁₁ = 165.6 GPa, C₁₂ = 63.9 GPa and C₄₄ = 79.5 GPa, at 298 K (quoted by Lin et al., arXiv:2412.18482, 2024).", "Zero-point motion, which a calculated cohesive energy leaves out, lowers the real one.", "A measured gap includes the effects of vibrations and of spin–orbit coupling, which usually narrow it, and an optical one is lower again by the exciton's binding. Where the gap is indirect, a value that isn't said to be direct or indirect may be the lowest direct gap.", "Measured: band gap 1.17 eV (indirect).", "Measured: band gap 1.12 eV (diamond structure).", "Measured: band gap 1.1 eV (bulk).", "Measured: cohesive energy 4.64 eV per atom (at 0 K).", "Measured: cohesive energy 4.68 eV per atom (sublimation energy).", "Measured: cohesive energy 450 kJ/mol (enthalpy of sublimation).", "Measured: density 2.33 g/cm³ (cubic, 298 K).", "Measured: density 2.328 g/cm³ (cubic, 300 K).", "Measured: smallest direct gap 3.34 eV (at zone centre).", "Measured: smallest direct gap 3.35 eV (diamond structure, at Gamma point).", "Measured: smallest direct gap 3.5 eV (approximate value).", "Measured: volume 20.02 Å³/atom (diffraction).", "Measured: volume 20.02 Å³/atom (300 K, diffraction)."], "structure": {"origin_choice": 2, "cell": {"a": 5.444}, "sites": [["Si", "8a", 0.125, 0.125, 0.125]], "relaxed_in": "r²SCAN", "before_relaxation": {"source": "a measured one from the Crystallography Open Database", "space_group": "Fd-3m", "origin_choice": 2, "cell": {"a": 5.431}, "sites": [["Si", "8a", 0.125, 0.125, 0.125]]}}, "notes_on_the_results": {"notes": ["Another structure of this formula, one from the Materials Project in space group P6_3/mmc, lies 13 meV per atom above the crystal.", "The relaxed crystal is itself among the listed phases, one from the Materials Project, and the Materials Project or the COD lists a sample in its space group.", "No moments survive from a start with parallel spins.", "The band gap is indirect, from Γ to a point near k = (0.86, 0, 0). The least direct gap lies at Γ. Here k is in the reciprocal axes of the conventional cell.", "At its size, the gap in r²SCAN is typically 20 to 40% too narrow, by our tests, and can be under half the real one."]}, "run_times": {"relaxation_and_ground_state": ["r²SCAN single point, 2 runs (2 atoms): 1 s (6×6×6 k-mesh, spin-polarised) and 1 s (1,024 k-points) on 4 vCPUs (Intel Xeon).", "r²SCAN relaxation (2 atoms, 432 k-points, 3 steps): 2 s on 4 vCPUs (Intel Xeon).", "r²SCAN single point with band energies, 2 runs (2 atoms, 8×8×8 k-mesh): 1 s (bands at 109 k-points) and 1 s (bands at 8 k-points) on 4 vCPUs (Intel Xeon).", "Together these used 24 vCPU-seconds."]}}